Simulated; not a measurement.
{"formula": "C18H13NO2", "space_group": "P-1", "property": "relaxed structure and formation energy", "method": {"name": "r²SCAN+rVV10", "program": "dft", "known_error": "On molecular and organic crystals with hydrogen in our tests, none with a Hubbard U, it put 14 formation energies 0.1 eV per atom below their measured enthalpies, and made volumes 5% too small, on average. Its competing phases and elements may have used any of our builds. Put on one zero, their energies agreed within 0.13 meV per atom in nine of ten, but about one magnetic run in fifty ended in another state."}, "notes": ["The hull is built from a list of measured and predicted phases of these elements, in the same method. Most of those were relaxed by a learned potential and then loosely by DFT, which in a few left the potential's cell as it was.", "The formation energy leaves out zero-point energy, which matters with so much hydrogen.", "The cohesive energy is relative to free atoms, and not to free molecules.", "An organic compound can lie far above the hull and still keep, since its bonds change only over high barriers.", "The groups are judged by their atoms' distances, and leave out bonds to metals.", "A label such as C1 counts that element's sites, in the structure's order.", "The formation energy is relative to graphite, H₂ molecules, O₂ molecules and N₂ molecules.", "Our list of phases has no other structure of this formula, so none was compared."], "caution": "Some of these results are doubtful; see the notes after them.", "values": {"formation_energy_eV_per_atom": -0.075, "energy_above_hull_meV_per_atom": 215, "cohesive_energy_eV_per_atom": 5.36, "band_gap_eV": 1.57, "gap_is_direct": false, "least_direct_gap_eV": 1.59, "density_g_per_cm3": 1.45, "volume_Å3_per_atom": 9.29, "magnetic_order": "none", "covalent_groups_of_non_metals_per_formula_unit": {"C18H13NO2": 1}, "dimensions_of_bonding": 0, "is_polar": false, "nearest_neighbours_Å": {"C–H": 1.08, "C–O": 1.21, "C–N": 1.37, "C–C": 1.38}, "neighbours": {"C1, C2, C3, C5, C6, C7, C8, C9 and C10": "1 H at 1.08 to 1.09 Å and 2 C at 1.38 to 1.41 Å (C–C–C 117 to 122°)", "C4, C11 and C13": "3 C at 1.39 to 1.51 Å", "C12 and C16": "1 N at 1.37 Å and 2 C at 1.39 to 1.43 Å", "C14": "2 H at 1.10 Å (107° apart) and 2 C at 1.49 and 1.53 Å (C–C–C 101°)", "C15": "2 H at 1.09 Å (109° apart), 1 N at 1.47 Å and 1 C at 1.51 Å (N–C–C 110°)", "C17 and C18": "1 O at 1.21 to 1.22 Å and 2 C at 1.43 to 1.56 Å", "H1, H2, H3, H4, H5, H6, H7, H8, H9, H10, H11, H12 and H13": "1 C at 1.08 to 1.10 Å", "O1 and O2": "1 C at 1.21 to 1.22 Å", "N": "3 C (2 at 1.37 and 1 at 1.47 Å)"}, "lowest_mixture_of_other_formulas": [{"formula": "C", "share_of_atoms": 0.485}, {"formula": "CH4", "space_group": "I-43m", "share_of_atoms": 0.221, "formation_energy_eV_per_atom": -0.258, "structure_is_from": "the Materials Project"}, {"formula": "NH3·H2O", "space_group": "Pbca", "share_of_atoms": 0.206, "formation_energy_eV_per_atom": -0.675}, {"formula": "H2O", "space_group": "R-3", "share_of_atoms": 0.088, "formation_energy_eV_per_atom": -1.067, "structure_is_from": "the Materials Project"}], "energy_above_that_mixture_meV_per_atom": 215}, "structure": {"cell": {"a": 7.051, "b": 9.127, "c": 10.404, "alpha": 80.62, "beta": 83.78, "gamma": 73.32}, "sites": [["C", "2i", -0.0124, 0.0948, 0.3335], ["C", "2i", 0.0913, 0.6771, 0.5613], ["C", "2i", 0.0999, 0.2794, 0.481], ["C", "2i", 0.1475, 0.7683, 0.6371], ["C", "2i", 0.1431, 0.6915, 0.1947], ["C", "2i", 0.1719, 0.8171, 0.1037], ["C", "2i", 0.1749, 0.5474, 0.1576], ["C", "2i", 0.179, 0.0507, 0.3758], ["C", "2i", 0.2318, 0.8031, 0.9742], ["C", "2i", 0.2355, 0.1443, 0.4488], ["C", "2i", 0.238, 0.5282, 0.0271], ["C", "2i", 0.2678, 0.6573, 0.9366], ["C", "2i", 0.2871, 0.4025, 0.9553], ["C", "2i", 0.2937, 0.2357, 0.9735], ["C", "2i", 0.3478, 0.7123, 0.6935], ["C", "2i", 0.3442, 0.4572, 0.8284], ["C", "2i", 0.3658, 0.1951, 0.8365], ["C", "2i", 0.3999, 0.3395, 0.7453], ["H", "2i", 0.0608, 0.9794, 0.7197], ["H", "2i", 0.0982, 0.7091, 0.2952], ["H", "2i", 0.1447, 0.3495, 0.54], ["H", "2i", 0.1475, 0.9286, 0.1358], ["H", "2i", 0.1531, 0.4505, 0.2275], ["H", "2i", 0.1484, 0.2146, 0.0009], ["H", "2i", 0.1997, 0.5736, 0.5349], ["H", "2i", 0.2554, 0.9007, 0.9067], ["H", "2i", 0.2832, 0.943, 0.3545], ["H", "2i", 0.3832, 0.1117, 0.484], ["H", "2i", 0.399, 0.808, 0.7134], ["H", "2i", 0.3958, 0.1624, 0.0454], ["H", "2i", 0.4583, 0.6461, 0.6277], ["O", "2i", 0.3939, 0.0717, 0.7994], ["O", "2i", 0.4601, 0.3389, 0.6307], ["N", "2i", 0.3361, 0.6105, 0.8169]], "relaxed_in": "r²SCAN+rVV10", "before_relaxation": {"source": "a measured one from the Crystallography Open Database", "space_group": "P-1", "cell": {"a": 7.159, "b": 9.364, "c": 10.541, "alpha": 78.85, "beta": 82.36, "gamma": 72.56}, "sites": [["C", "2i", 0.0008, 0.1028, 0.3331], ["C", "2i", 0.083, 0.6792, 0.5614], ["C", "2i", 0.1036, 0.2767, 0.4811], ["C", "2i", 0.1354, 0.765, 0.6369], ["C", "2i", 0.1471, 0.6863, 0.1906], ["C", "2i", 0.1728, 0.8098, 0.0977], ["C", "2i", 0.1783, 0.546, 0.1576], ["C", "2i", 0.1876, 0.0588, 0.3754], ["C", "2i", 0.2292, 0.7969, 0.97], ["C", "2i", 0.2393, 0.1461, 0.4492], ["C", "2i", 0.2387, 0.5269, 0.0272], ["C", "2i", 0.2632, 0.6542, 0.9348], ["C", "2i", 0.2853, 0.4033, 0.9581], ["C", "2i", 0.2931, 0.239, 0.9802], ["C", "2i", 0.3348, 0.709, 0.6906], ["C", "2i", 0.3372, 0.4579, 0.8311], ["C", "2i", 0.363, 0.1992, 0.8457], ["C", "2i", 0.3922, 0.3416, 0.7507], ["H", "2i", 0.0338, 0.9566, 0.7158], ["H", "2i", 0.1081, 0.7, 0.2762], ["H", "2i", 0.1379, 0.335, 0.5313], ["H", "2i", 0.1509, 0.9033, 0.1236], ["H", "2i", 0.1602, 0.465, 0.2197], ["H", "2i", 0.1648, 0.2241, 0.0085], ["H", "2i", 0.1739, 0.5915, 0.5394], ["H", "2i", 0.2443, 0.8798, 0.9091], ["H", "2i", 0.2783, 0.9706, 0.3542], ["H", "2i", 0.365, 0.117, 0.4772], ["H", "2i", 0.3766, 0.7949, 0.7018], ["H", "2i", 0.3854, 0.1798, 0.0433], ["H", "2i", 0.43, 0.6544, 0.6296], ["O", "2i", 0.3929, 0.0778, 0.8117], ["O", "2i", 0.4489, 0.3422, 0.636], ["N", "2i", 0.3281, 0.6085, 0.8159]]}}, "measured": ["Measured at 153 K: a = 7.159 Å, b = 9.364 Å, c = 10.541 Å, α = 78.85°, β = 82.36° and γ = 72.56° (Organic Chemistry Frontiers, 2015; COD 1553101). The relaxed volume is 4.2% smaller. In the measured cell, the relaxed fractional coordinates put every atom but H within 0.15 Å of its measured place, and every H within 0.34 Å. A measured place of H is often rough, above all where it was found with X-rays, which hardly see H and put it too near the atom that it is bonded to."], "notes_on_the_results": {"notes": ["DFT reaches this structure both by itself and after a learned potential has taken the relaxation's first steps. No distortion of lower symmetry was looked for, except any that an order of spins or orbitals brings, so the crystal may be unstable against one.", "The strongest bonds, judged by their lengths, form separate C₁₈H₁₃O₂N groups, and the shortest contact between those is H–H at 2.08 Å. Between atoms other than H it is C–O at 3.21 Å.", "No moments survive from a start with parallel spins.", "The band gap is indirect, from the zone-boundary point k = (0.5, 0.5, 0.5) to the zone-boundary point k = (0.5, 0.5, 0). The least direct gap lies at the zone-boundary point k = (0.5, 0.5, 0.5). Here k is in the reciprocal axes of the conventional cell.", "In our tests on crystals of molecules, so narrow a gap in r²SCAN+rVV10 was typically 25 to 40% narrower than HSE06's, which may itself be too narrow."]}, "run_times": {"relaxation_and_ground_state": ["The learned potential PET-MAD, first guess at the structure, which DFT may not use (68 atoms): 67 s on 4 vCPUs (AMD EPYC).", "r²SCAN+rVV10 single point, 2 runs (68 atoms, spin-polarised): 11 s (12 k-points) and 16 s (18 k-points) on 16 vCPUs (AMD EPYC).", "r²SCAN+rVV10 relaxation, 4 runs (68 atoms): from 13 s (18 k-points, 2 steps) to 58 s (12 k-points, 16 steps) on 16 vCPUs, summing to 2.0 min.", "r²SCAN+rVV10 single point with band energies, 3 runs (68 atoms, 18 k-points): from 20 s (bands at 59 k-points) to 25 s (bands at 74 k-points) on 16 vCPUs (AMD EPYC), summing to 68 s.", "Together these used 62 vCPU-minutes."]}}